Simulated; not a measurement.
{"formula": "RbAgGa2Cl8", "space_group": "P-3", "property": "refractive index and optical absorption", "method": {"name": "r²SCAN+rVV10 by independent particles, moved to HSE06's gap, without excitons, local fields, phonons or spin–orbit coupling", "program": "dft", "known_error": "In our tests on 54 crystals with direct gaps over 1.2 eV, it missed the refractive index measured below the gap by 3% on average, while Abbe numbers were about a quarter too high, and absorption near the edge was often only half the measured."}, "notes": ["The onsets rest on HSE06's gap, which is too narrow in such halides, and leave out excitons, which lower a real edge and so take back part of that error. In our tests on five, that gap lay from 1.5 eV under the measured edge of absorption to 0.3 above it.", "The remaining notes are on the crystal's structure and ground state.", "r²SCAN+rVV10 puts Cu's and Ag's filled d levels too high, so such a compound's gap is typically 1 to 2 eV too narrow, and can close."], "values": {"refractive_index_at_long_wavelengths": 1.74, "electronic_permittivity": 3.02, "refractive_index_at_589_nm": 1.76, "refractive_index_at_589_nm_by_polarisation": {"across c": 1.77, "along c": 1.76}, "birefringence_at_long_wavelengths": 0.006, "birefringence_at_589_nm": 0.007, "abbe_number": 41, "onset_of_direct_absorption_at_1_per_μm_eV": 5.24, "onset_above_band_gap_eV": 0.63, "onset_of_direct_absorption_at_10_per_μm_eV": 5.69, "direct_absorption_at_589_nm_per_μm": 0, "efficiency_of_an_ideal_solar_cell_0.5_μm_thick_by_direct_absorption_percent": 0.0}, "structure": {"cell": {"a": 6.319, "c": 9.174}, "sites": [["Rb", "1a", 0, 0, 0], ["Ag", "1b", 0, 0, 0.5], ["Ga", "2d", "1/3", "2/3", 0.2473], ["Cl", "2d", "1/3", "2/3", 0.0093], ["Cl", "6g", -0.0002, 0.3407, 0.3192]], "relaxed_in": "r²SCAN+rVV10", "starting_structure": "a calculated one from the Alexandria database"}, "ground_state": {"method": "r²SCAN+rVV10", "program": "dft", "energy_above_hull_meV_per_atom": 0, "magnetic_order": "none"}, "notes_on_the_results": {"notes": ["Every transition is moved up by 1.09 eV, which makes the least direct gap 4.69 eV, as in HSE06. The band gap in HSE06 is 4.61 eV, and without phonons nothing is absorbed between the two.", "The transition across r²SCAN+rVV10's least direct gap, at Γ, is forbidden or nearly so: its Kane energy 2|p|²/m is under 0.01 eV. The first transition at that point whose mean Kane energy is 1 eV or more lies 1.10 eV higher.", "Direct absorption that is under 1 per μm, but can still matter in a thick piece, begins at the least direct gap of 4.69 eV.", "Some polarisation reaches 1 per μm at 5.16 eV, and at 5.34 eV all of them do, a spread of 0.18 eV. By axis, it is first reached at 5.34 eV across c and 5.16 eV along c.", "Up to 12 eV, the mean ε₂, smoothed by 0.1 eV, has peaks of 1.1 at 5.9 eV, 2.9 at 7.9 eV and 5.1 at 9.8 eV."]}, "run_times": {"this_property": ["HSE06 single point with band energies (12 atoms, 18 k-points, bands at 2 k-points): 8 s on 16 vCPUs (AMD EPYC).", "r²SCAN+rVV10 single point with independent-particle optics (12 atoms, 75 k-points, 113 bands, k·p interpolation between the k-points): 31 s on 4 vCPUs (AMD EPYC).", "r²SCAN+rVV10 single point with independent-particle optics (12 atoms, 75 k-points, 1 k-point for the optics, 29 empty bands): 18 s on 4 vCPUs (AMD EPYC).", "Together these used 5.4 vCPU-minutes."]}}